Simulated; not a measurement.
{"formula": "Ca6InN5", "space_group": "P6_3/mcm", "property": "refractive index and optical absorption", "method": {"name": "r²SCAN by independent particles, moved to HSE06's gap, without excitons, local fields, phonons or spin–orbit coupling", "program": "dft", "known_error": "In our tests on 54 crystals with direct gaps over 1.2 eV, it missed the refractive index measured below the gap by 3% on average, while Abbe numbers were about a quarter too high, and absorption near the edge was often only half the measured."}, "notes": ["The onsets share the error of HSE06's gap. In our tests on 150 semiconductors to which it gave 1 to 4 eV, HSE06 missed the measured gap by 0.3 eV on average, and was up to about 1 eV too narrow in ionic ones."], "caution": "Some of these results are doubtful; see the notes after them.", "structure": {"cell": {"a": 6.464, "c": 12.29}, "sites": [["Ca", "12k", 0.4187, 0, 0.121], ["In", "2a", 0, 0, 0.25], ["N", "4d", "1/3", "2/3", 0], ["N", "6g", 0.6831, 0, 0.25]], "relaxed_in": "r²SCAN", "starting_structure": "a guess, made by putting other elements into another crystal's structure, and relaxing or resizing it with learned potentials"}, "values": {"refractive_index_at_long_wavelengths": 2.29, "electronic_permittivity": 5.23, "refractive_index_at_589_nm": 2.59, "refractive_index_at_589_nm_by_polarisation": {"across c": 2.66, "along c": 2.47}, "birefringence_at_long_wavelengths": 0.135, "birefringence_at_589_nm": 0.191, "abbe_number": null, "onset_of_direct_absorption_at_1_per_μm_eV": 1.95, "onset_above_band_gap_eV": 0.43, "onset_of_direct_absorption_at_10_per_μm_eV": 2.6, "direct_absorption_at_589_nm_per_μm": 3.3, "efficiency_of_an_ideal_solar_cell_0.5_μm_thick_by_direct_absorption_percent": 18.8}, "ground_state": {"method": "r²SCAN", "program": "dft", "energy_above_hull_meV_per_atom": 70, "magnetic_order": "none"}, "notes_on_the_results": {"notes": ["Every transition is moved up by 0.55 eV, which makes the least direct gap 1.52 eV, as in HSE06. That is also its band gap.", "The transition across r²SCAN's least direct gap, at Γ, is forbidden or nearly so: its Kane energy 2|p|²/m is under 0.01 eV. The first transition at that point whose mean Kane energy is 1 eV or more lies 0.45 eV higher.", "Direct absorption that is under 1 per μm, but can still matter in a thick piece, begins at the least direct gap of 1.52 eV.", "Some polarisation reaches 1 per μm at 1.89 eV, and at 2.12 eV all of them do, a spread of 0.23 eV. By axis, it is first reached at 1.89 eV across c and 2.12 eV along c.", "Up to 9 eV, the mean ε₂, smoothed by 0.1 eV, has peaks of 2.0 at 2.7 eV, 4.2 at 3.7 eV, 8.3 at 4.7 eV and 5.9 at 6.2 eV.", "Light of 589 nm lies above the direct gap, so the index there is the real part of a complex one, which we haven't tested and which can change fast with the wavelength. The mean index rises by 0.0362 from 656 to 486 nm, for an Abbe number of 44.1, which doesn't count, since the crystal absorbs at or near those wavelengths.", "Sunlight (AM1.5G) offers 28.3 mA/cm² above the band gap of 1.52 eV, of which a film 500 nm thick on a mirror, with no reflection at its front, absorbs 16.9. With only the radiative loss of a perfect absorber with that gap, a film's efficiency would be 18.8%.", "The remaining notes are on the crystal's structure and ground state.", "At its size, the gap in r²SCAN is typically 20 to 40% too narrow, by our tests, and can be under half the real one."]}, "run_times": {"this_property": ["HSE06 single point with band energies (24 atoms, 75 k-points, bands at 5 k-points): 57 s on 16 vCPUs (AMD EPYC).", "r²SCAN single point with independent-particle optics (24 atoms, 108 k-points, 246 bands, k·p interpolation between the k-points): 1.9 min on 4 vCPUs (AMD EPYC).", "r²SCAN single point with independent-particle optics (24 atoms, 108 k-points, 1 k-point for the optics, 93 empty bands): 36 s on 4 vCPUs (AMD EPYC).", "Together these used 25 vCPU-minutes."]}}